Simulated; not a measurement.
{"formula": "Bi(TeO3)F", "space_group": "Pca2_1", "property": "electric field gradients and quadrupole couplings", "method": {"name": "r²SCAN", "program": "dft", "known_error": "In our tests on 74 crystals, 83 quadrupole couplings of various elements lay typically 10% from the measured ones, and within 25% four times in five, though small ones can be far off."}, "notes": ["The gradients are for atoms at rest. Vzz is the tensor's principal value of largest size. A coupling is the size of eQVzz/h, for the isotope's tabulated quadrupole moment Q (Stone, IAEA, INDC(NDS)-0833, 2021, and for Bi arXiv:2503.19488). A site's number counts its element's sites in the structure's order. The gradients are calculated with harder PAW data than usual, which can change the gradients at elements other than Bi by about a tenth.", "Spin–orbit coupling is left out, which can move the gradients at and beside Bi and Te. In our tests it moved some heavy elements' by next to nothing, and Bi's in Bi₂Se₃ by over half.", "The remaining notes are on the crystal's structure and ground state.", "With spin–orbit coupling a gap in r²SCAN is usually too narrow, so it needn't be nearer the real one than the gap without."], "values": {"sites": {"Bi": {"Vzz_1e21_V_per_m2": -22.5, "asymmetry": 0.15, "Vzz_axis": "at 16° to its shortest bond (to O)", "isotope": "209Bi", "quadrupole_coupling_size_MHz": 229, "highest_NQR_line_MHz": 38.1}, "Te": {"Vzz_1e21_V_per_m2": -46.8, "asymmetry": 0.1}, "O1": {"Vzz_1e21_V_per_m2": 10.1, "asymmetry": 0.56, "isotope": "17O", "quadrupole_coupling_size_MHz": 6.23, "highest_NQR_line_MHz": 1.77}, "O2": {"Vzz_1e21_V_per_m2": 9.8, "asymmetry": 0.31, "isotope": "17O", "quadrupole_coupling_size_MHz": 6.07, "highest_NQR_line_MHz": 1.79}, "O3": {"Vzz_1e21_V_per_m2": 10.1, "asymmetry": 0.24, "isotope": "17O", "quadrupole_coupling_size_MHz": 6.24, "highest_NQR_line_MHz": 1.85}, "F": {"Vzz_1e21_V_per_m2": 4.96, "asymmetry": 0.4}}}, "structure": {"cell": {"a": 6.718, "b": 7.147, "c": 7.597}, "sites": [["Bi", "4a", 0.1512, 0.1601, 0], ["Te", "4a", 0.1893, 0.6453, 0.1773], ["O", "4a", 0.0582, 0.2309, 0.7041], ["O", "4a", 0.0871, 0.4667, 0.0174], ["O", "4a", 0.2042, 0.8239, 0.5195], ["F", "4a", 0.0748, 0.1579, 0.3124]], "relaxed_in": "r²SCAN", "starting_structure": "a guess, made by putting other elements into another crystal's structure, and relaxing or resizing it with learned potentials"}, "ground_state": {"method": "r²SCAN", "program": "dft", "energy_above_hull_meV_per_atom": 0, "magnetic_order": "none"}, "notes_on_the_results": {"notes": ["By Löwdin's projections, Bi's p orbital along the axis of Vzz holds 0.53 electrons, and the two across it 0.46 each on average. These counts move charge from anions to cations, so they compare only between sites with like neighbours, and to about 0.03 electron. In our tests an imbalance of under 0.2 electron followed the gradient poorly.", "The remaining notes are on the crystal's structure and ground state.", "Without spin–orbit coupling, a wide gap in r²SCAN of an oxide of Bi is typically within about 10% of the measured edge of absorption."]}, "run_times": {"this_property": ["r²SCAN single point with electric field gradients (24 atoms, 120 k-points, 800 eV cutoff): 43 s on 16 vCPUs (AMD EPYC).", "r²SCAN single point (24 atoms, 120 k-points): 24 s on 16 vCPUs (AMD EPYC).", "Together these used 18 vCPU-minutes."]}}